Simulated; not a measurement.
{"formula": "FeZrF6", "space_group": "P-1", "property": "quasiparticle band gap", "method": {"name": "G₀W₀ from r²SCAN, without phonons or spin–orbit coupling, but for the values that name the coupling", "program": "VASP 6.6.1", "known_error": "In our tests on 16 magnetic insulators of 3d metals, G₀W₀ from r²SCAN missed the measured gap, mostly an optical one, by 0.35 eV on average and by 1.1 at worst, and was usually too narrow."}, "notes": ["The d orbitals of Fe are filled as in the ground state, but neither r²SCAN nor G₀W₀ has a U.", "Whether the gap is direct is judged in the zone of the magnetic cell, which is twice as large as the crystal's primitive cell and folds its bands.", "Excitations within a partly filled d shell can absorb light far below this gap.", "VASP gives the quasiparticle levels, in the ground state's magnetic order, and our own scripts extrapolate them in k-points and basis and interpolate them between k-points.", "The remaining notes are on the crystal's structure and ground state.", "r²SCAN+U can choose the wrong magnetic order, or give one to a crystal that really has none.", "With a U, an order of the d orbitals can distort a crystal far more than it really does."], "caution": "Some of these results are doubtful; see the notes after them.", "structure": {"cell": {"a": 5.452, "b": 5.506, "c": 5.688, "alpha": 90.55, "beta": 118.15, "gamma": 119.57}, "sites": [["Fe", "1a", 0, 0, 0], ["Zr", "1g", 0, 0.5, 0.5], ["F", "2i", 0.0839, 0.8356, 0.7477], ["F", "2i", 0.0937, 0.7473, 0.2574], ["F", "2i", 0.4908, 0.6544, 0.745]], "relaxed_in": "r²SCAN+U (U = 2.5 eV on Fe)", "starting_structure": "a calculated one from the Materials Project"}, "values": {"band_gap_eV": 5.31, "gap_type": "indirect, but nearly direct", "least_direct_gap_eV": 5.33, "numerical_error_eV": 0.19, "band_gap_with_spin_orbit_eV": 5.3, "band_gap_in_r²SCAN_eV": 1.23, "quasiparticle_weight_at_valence_top": 0.72, "quasiparticle_weight_at_conduction_bottom": 0.73}, "ground_state": {"method": "r²SCAN+U", "program": "our DFT code", "energy_above_hull_meV_per_atom": 20, "band_gap_eV": 3.21, "magnetic_order": "antiferromagnetic"}, "notes_on_the_results": {"notes": ["Other k-points, in another valley or along a flat band, lie so near an edge in energy that whether the gap is direct is too close to tell.", "By their charge within the atoms' spheres, the states at the top are 86% Fe d, and those at the bottom 77% Fe d. In these runs r²SCAN's own gap is 1.23 eV. The electrons' permittivity ε∞, in the RPA on r²SCAN's orbitals, is 2.2 on the finest mesh. The quasiparticles' weights Z are 0.72 at the top and 0.73 at the bottom.", "Convergence: meshes of 4 and 8 k-points, with the screening and the empty bands cut off at 100 eV, put the two edge states 5.52 eV apart. Extrapolating the mesh changes that by −0.03 eV, and extrapolating the basis by −0.18 eV. These steps are numerical, and only their sum is G₀W₀'s gap. The basis's effect was found on a coarse mesh, in the chemical cell with parallel spins, with cutoffs of up to 400 eV, and carried to these states by a fit on their orbitals. The gap's numerical error is about ±0.19 eV, mostly from the basis.", "With spin–orbit coupling and the spins along c, the gap is 5.30 eV. The shifts are those of like states in self-consistent r²SCAN+U, at the edges' k-points and others near them in energy. That run has a U of 4 eV, starts from the collinear filling of the d orbitals, and tries no other.", "The remaining notes are on the crystal's structure and ground state.", "The crystal's relaxation began in space group R-3 with 8 atoms in the primitive cell, and didn't keep that symmetry."]}, "run_times": {"this_property": ["Our DFT code, r²SCAN+U single point with band energies (16 atoms, 196 k-points, bands at 1 k-point, spin-polarised): 27 s on 16 vCPUs (AMD EPYC)."]}}